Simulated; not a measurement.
{"series": "A surface atom takes its neighbour's end group and leaves with two (the surface: Si(100)-(2×1), with one Cl on each dimer atom; the site: 1; the atom's end groups: Cl; the atom's bonds to the solid: 3; the group that moves: Cl)", "what_changes": "the dopant", "about": "These values are gathered from the members' own records, and the series may have further members that aren't given here. A pair of members is compared in the methods that have both. The methods disagree on it if two put it in opposite orders, each by more than any stated margin, and it's otherwise too close to tell if one is within that margin. Signs are counted likewise. A percentage is null where the mean size is within the margin. Agreement between methods doesn't show that they're right.", "quantities": [{"quantity": "the largest rise on the whole way from the reactants to the products, any desorption included, in eV", "methods_and_checks": ["Plane-wave PAW DFT on slabs in VASP 6.6.1, with no zero-point terms. A learned potential proposed the structures, r²SCAN+rVV10 converged them, and any other method is a single point on those. Against seven measured activation energies of eliminations from silanes, halodisilanes and germanes in the gas, r²SCAN+rVV10 with zero-point terms was off by 0.18 eV on average (8%), and missed our mark on the changes between like reactions (0.28 eV off, or about 100% of their mean size). On those molecules ωB97M-V (7%) and CCSD(T) (5%) met our marks. Taking SiF₂, SiCl₂, GeCl₂ or GeBr₂ out of a whole dimer on a perfect (100) terrace needed about twice the energy that their measured desorption temperatures imply (2.1 eV or 93% more, for an assumed prefactor of 10¹⁴ per second), which missed our mark, so a real face probably loses them by another route. These checks, and any counts of repeated searches, are from calculations in our DFT code, another code. The quickest 26 of 28 steps that were searched afresh in both codes had the same sort of outcome, though in one a search found only a part of the path. Their r²SCAN+rVV10 barriers and other energies differed by a mean 0.018 eV (under 2%), and by at most 0.05 eV but for two reaction energies (0.13 and 0.28 eV), whose searches probably found different products. The other 2 weren't compared. RPBE has no dispersion term, so can put a state that dispersion binds, as it does a large adsorbed molecule, far too high. The methods' agreement is therefore also counted without it. One dopant atom in so small a slab is very heavy doping (about 2% of its Si atoms), with no depletion layer. Where its carrier leaves the band for the reacting site, the k-mesh is coarse: in our DFT code a finer one lowered two such barriers on B-doped Si by 0.09 eV (6%). "], "members": [{"member": "As", "note": "Its own record lists a doubt.", "r²SCAN+rVV10": 4.97, "HSE06-D3(BJ)": 5.12, "rev-vdW-DF2": 4.32, "RPBE": 3.39}, {"member": "P", "note": "Its own record lists a doubt.", "r²SCAN+rVV10": 4.89, "HSE06-D3(BJ)": 5.04, "rev-vdW-DF2": 4.3, "RPBE": 3.59}], "agreement": {"margin": 0.03, "all methods but RPBE": {"on_each_member's_sign": {"agree": 2, "disagree": 0}, "on_each_pair's_order": {"agree": 0, "disagree": 0, "too_close_to_tell": 1}}, "all methods": {"on_each_member's_sign": {"agree": 2, "disagree": 0}, "on_each_pair's_order": {"agree": 0, "disagree": 1}}, "HSE06-D3(BJ) against r²SCAN+rVV10": {"on_each_member's_sign": {"agree": 2, "disagree": 0}, "on_each_pair's_order": {"agree": 1, "disagree": 0}, "mean_difference": 0.15, "mean_absolute_difference_as_percent_of_the_mean_size": 3.0, "mean_absolute_difference_in_changes_between_members_as_percent_of_their_mean_size": 0.0}, "rev-vdW-DF2 against r²SCAN+rVV10": {"on_each_member's_sign": {"agree": 2, "disagree": 0}, "on_each_pair's_order": {"agree": 0, "disagree": 0, "too_close_to_tell": 1}, "mean_difference": -0.62, "mean_absolute_difference_as_percent_of_the_mean_size": 12.6, "mean_absolute_difference_in_changes_between_members_as_percent_of_their_mean_size": 75.0}, "RPBE against r²SCAN+rVV10": {"on_each_member's_sign": {"agree": 2, "disagree": 0}, "on_each_pair's_order": {"agree": 0, "disagree": 1}, "mean_difference": -1.44, "mean_absolute_difference_as_percent_of_the_mean_size": 29.2, "mean_absolute_difference_in_changes_between_members_as_percent_of_their_mean_size": 350.0}}}, {"quantity": "the reaction energy, in eV", "methods_and_checks": ["Plane-wave PAW DFT on slabs in VASP 6.6.1, with no zero-point terms. A learned potential proposed the structures, r²SCAN+rVV10 converged them, and any other method is a single point on those. Against seven measured activation energies of eliminations from silanes, halodisilanes and germanes in the gas, r²SCAN+rVV10 with zero-point terms was off by 0.18 eV on average (8%), and missed our mark on the changes between like reactions (0.28 eV off, or about 100% of their mean size). On those molecules ωB97M-V (7%) and CCSD(T) (5%) met our marks. Taking SiF₂, SiCl₂, GeCl₂ or GeBr₂ out of a whole dimer on a perfect (100) terrace needed about twice the energy that their measured desorption temperatures imply (2.1 eV or 93% more, for an assumed prefactor of 10¹⁴ per second), which missed our mark, so a real face probably loses them by another route. These checks, and any counts of repeated searches, are from calculations in our DFT code, another code. The quickest 26 of 28 steps that were searched afresh in both codes had the same sort of outcome, though in one a search found only a part of the path. Their r²SCAN+rVV10 barriers and other energies differed by a mean 0.018 eV (under 2%), and by at most 0.05 eV but for two reaction energies (0.13 and 0.28 eV), whose searches probably found different products. The other 2 weren't compared. RPBE has no dispersion term, so can put a state that dispersion binds, as it does a large adsorbed molecule, far too high. The methods' agreement is therefore also counted without it. One dopant atom in so small a slab is very heavy doping (about 2% of its Si atoms), with no depletion layer. Where its carrier leaves the band for the reacting site, the k-mesh is coarse: in our DFT code a finer one lowered two such barriers on B-doped Si by 0.09 eV (6%). "], "members": [{"member": "As", "note": "Its own record lists a doubt.", "r²SCAN+rVV10": 4.97, "HSE06-D3(BJ)": 5.12, "rev-vdW-DF2": 4.32, "RPBE": 3.39}, {"member": "P", "note": "Its own record lists a doubt.", "r²SCAN+rVV10": 4.89, "HSE06-D3(BJ)": 5.04, "rev-vdW-DF2": 4.3, "RPBE": 3.32}], "agreement": {"margin": 0.03, "all methods but RPBE": {"on_each_member's_sign": {"agree": 2, "disagree": 0}, "on_each_pair's_order": {"agree": 0, "disagree": 0, "too_close_to_tell": 1}}, "all methods": {"on_each_member's_sign": {"agree": 2, "disagree": 0}, "on_each_pair's_order": {"agree": 0, "disagree": 0, "too_close_to_tell": 1}}, "HSE06-D3(BJ) against r²SCAN+rVV10": {"on_each_member's_sign": {"agree": 2, "disagree": 0}, "on_each_pair's_order": {"agree": 1, "disagree": 0}, "mean_difference": 0.15, "mean_absolute_difference_as_percent_of_the_mean_size": 3.0, "mean_absolute_difference_in_changes_between_members_as_percent_of_their_mean_size": 0.0}, "rev-vdW-DF2 against r²SCAN+rVV10": {"on_each_member's_sign": {"agree": 2, "disagree": 0}, "on_each_pair's_order": {"agree": 0, "disagree": 0, "too_close_to_tell": 1}, "mean_difference": -0.62, "mean_absolute_difference_as_percent_of_the_mean_size": 12.6, "mean_absolute_difference_in_changes_between_members_as_percent_of_their_mean_size": 75.0}, "RPBE against r²SCAN+rVV10": {"on_each_member's_sign": {"agree": 2, "disagree": 0}, "on_each_pair's_order": {"agree": 1, "disagree": 0}, "mean_difference": -1.57, "mean_absolute_difference_as_percent_of_the_mean_size": 31.9, "mean_absolute_difference_in_changes_between_members_as_percent_of_their_mean_size": 12.5}}}]}